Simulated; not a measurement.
{"property": "capture of carriers at a defect's level", "host": "wurtzite AlN", "formula": "AlN", "space_group": "P6_3mc", "defect": "Mg on a site of Al next to Zn on a site of Al", "symbol": "Mg_Al–Zn_Al", "level": "(0/-1)", "series": ["Capture at the levels of Mg_Al–Zn_Al in wurtzite AlN", "Capture at the (0/-1) level of Mg_Al in wurtzite AlN, alone and with a neighbouring defect", "Capture at the (0/-1) level of Zn_Al in wurtzite AlN, alone and with a neighbouring defect"], "method": "Every value is calculated by DFT, and not measured, in our plane-wave PAW DFT code. Each is under its method's name: the screened hybrid HSE06; DD-r²SCAN, which is r²SCAN with a share of 1/ε∞ = 0.236 of unscreened exact exchange; the middle-range hybrid HISS; or plain r²SCAN, whose gap is too narrow. The cell has 160 sites, on r²SCAN's lattice, with one mean-value k-point and smooth cutoffs centred on 480 eV (HSE06 and HISS) and 510 eV (DD-r²SCAN and r²SCAN). Each charge's start came from a search of many sites, shapes and spins in r²SCAN and HSE06, on an earlier build. HSE06 relaxed those starts. To find two states that a downhill path joins, one charge's structure is then given the other charge and relaxed. Each method relaxed both states at those spins, and followed each along the line through the minima, with closed shells kept unpolarised. Lower electronic states were searched for at both minima's structures, and not at the other points. The points take a looser SCF tolerance than the default, which moved a test's energy by under 0.2 meV. Where the carrier leaves its orbital on the defect, the difference of the two curves is extended as a straight line. Levels have Kumagai and Oba's correction (Phys. Rev. B 89, 195205), and count from that method's own band edges. The ions beyond the cell are added, as a second vibration that a point charge displaces, to the relaxation energies, Huang–Rhys factors, light, barriers and cross-sections. Cross-sections follow Alkauskas, Yan and Van de Walle (Phys. Rev. B 90, 075202), on each method's anharmonic curves. All take HSE06's electron–phonon coupling with the bands within 26 meV of the edge, uncorrected for the cell's charge, and a point charge's Sommerfeld factor at HSE06's harmonic mean mass. That analysis is by our own code. There is no spin–orbit coupling, dispersion term, vibrational entropy or narrowing of the gap by vibrations.", "lab_check": {"result": "This kind missed most of the marks that were set before it was compared with measurements. Only its levels passed. The figures are HSE06's, mostly for Si, Ge and GaN, and no gate oxide or silicon nitride was checked.", "levels": "Passed in HSE06 and DD-r²SCAN, and missed in the other two. 55 of 57 were found, and missed by 0.13 eV on average (10% of the gap), and by up to 0.67. DD-r²SCAN's missed by 0.13, HISS's by 0.18 and r²SCAN's by 0.28. Differences within a host missed by 0.14 eV, which is 90% of their mean size, though those over 0.2 eV had the right sign in 93% of pairs. The only three in oxides (Ga₂O₃ and ZnO) were all about 0.4 eV too shallow (34 to 71% of their depth). HSE06's gaps of GaN and AlN are 8% too narrow, and the other hybrids' 5 to 16% too wide. Oxides' gaps may be further off.", "relaxation_energies": "Missed. 20 were too large by 0.17 eV on average (53% of the measured mean), as an offset and not a factor, and the other hybrids' were larger still. In GaN about 0.07 eV of that comes from how the measured ones are defined. Changes within a host were good to 28%, and those over 0.1 eV had the right sign in 96% of pairs. Ten phonon energies were 37% too low, largely as they leave out the ions beyond the cell.", "light": "Missed. All 16 energies were too low, by 0.45 eV on average (17%; DD-r²SCAN's missed by 12% and HISS's by 11%) and by up to 1.3 in ZnO, though changes over 0.2 eV within a host all had the right sign. Ten widths in GaN were within 11% on average, but their order was unreliable.", "cross_sections": "Missed badly. 30 of 44 got a value. The 16 that release under three times their relaxation energy were off by a median factor of 10, and by up to 10⁵. The other 14 were off by a median factor of about 6,000, and by up to 10¹⁰ or more, nearly all too low, as were all 7 at attractive centres.", "barriers": "Missed. The cross-sections' own had a value for only 11, which missed by 0.02 eV on average, or as much as their size. Of the 16 classical barriers on the curves, 8 were under 0.1 eV, and the rest were 0.12 to 2.3 eV. So a high barrier or a small cross-section here doesn't show that the real capture is slow."}, "known_error": "A random sample, of 69 levels of 25 defects, was repeated in HSE06 in a cell about twice as large, at one k-point. In gaps over 2 eV the levels moved by 0.3% of the gap on average, the relaxation energies by 1.5% of their mean and the barriers by 5% of theirs. In narrower gaps those were 1.3%, 7% and 27%, the last mostly in a few cases. Cross-sections typically moved under twofold, but at worst by over 10⁵ (in Ge). By the later, fuller set of those repeats, about one in nine distances between the minima, and one in seven Huang–Rhys factors, moved by 10% or more. Searching 26 crossings in all coordinates changed their barriers by about 20% of their mean, and lowered 5 by over 0.1 eV. In a small cell, VASP's HSE06 repeated 172 sums of the two relaxation energies to 0.3% of their mean in the wider gaps, and to 0.5% in the narrower. In one more it ended in another electronic state, and was 55% higher. A barrier that rests on an extended curve is rough. Searching 61 defects again, with three times the random moves, found a lower state at 7 of their 183 stable charges (4%).", "definitions": "Q is the mass-weighted distance along the straight line from the higher charge's minimum (x = 0) to the lower's (x = 1). A charge's relaxation energy is its energy at the other's structure above its own minimum. Its phonon energy is from the cell's curvature along Q about that minimum, and its Huang–Rhys factor counts the phonons in its relaxation. A barrier on the curves is the least classical energy at which the two states meet, with the carrier at its band's edge. Tunnelling or a crossing off the line can make a real activation energy far lower, and a repulsive centre's field adds to it. Marcus's is (released − λ)²/4λ, for the mean relaxation energy λ, where the two are within twofold. A capture is inverted if it releases more than the final charge's relaxation energy. Light's energies are vertical ones, between the level and that band's edge. They're given where they lie in the gap and both charges keep the carrier on the defect, and don't show that it glows. A width is at half height, for a Gaussian. It takes one vibration along the line for all those in the cell, and so is narrower than they would give wherever soft and stiff ones both take part. A cross-section is for direct capture by many phonons alone, into one final structure, and is the coefficient over √(3kT/m), with the density-of-states mass. It leaves out capture through excited or hydrogen-like states, other vibrations, Auger capture and light, so a real one can be far larger. The carrier is taken to be in its band, though many oxides trap holes by themselves. A host's atom between the sites, with an empty site beside it, has sometimes just swung aside by about 1 Å, with its bonds whole. A small v is a vacancy.", "notes_with_values_in_HSE06_unless_they_name_another_method": ["Some of these results are doubtful; see the notes after them."], "band_gap_eV": {"HSE06": 5.59, "DD-r²SCAN": 6.65, "HISS": 6.62, "r²SCAN": 4.91}, "level_above_valence_band_eV": {"HSE06": 0.59, "DD-r²SCAN": 1.05, "HISS": 0.93, "r²SCAN": 0.32}, "distance_between_the_minima_u½Å": {"HSE06": 1.32, "DD-r²SCAN": 1.53, "HISS": 1.73, "r²SCAN": 0.7}, "longest_move_of_an_atom_Å": {"HSE06": 0.12, "DD-r²SCAN": 0.14, "HISS": 0.17, "r²SCAN": 0.06}, "part_of_each_relaxation_energy_from_ions_beyond_the_cell_eV": 0.2, "states": [{"charge": 0, "net_spin_μB": 2, "structure_in_HSE06": "One Zn lies on a 4-fold site of Al, with 4 N at 1.93 to 2.14 Å. One Mg lies on a 4-fold site of Al, with 4 N at 2.00 to 2.06 Å. Those two atoms are 3.19 Å apart.", "relaxation_energy_eV": {"HSE06": 0.46, "DD-r²SCAN": 0.61, "HISS": 0.73, "r²SCAN": 0.27}, "phonon_energy_meV": {"HSE06": 39, "DD-r²SCAN": 40, "HISS": 39, "r²SCAN": 37}, "Huang_Rhys_factor": {"HSE06": 8.3, "DD-r²SCAN": 12.0, "HISS": 15.0, "r²SCAN": 3.8}}, {"charge": -1, "net_spin_μB": 1, "structure_in_HSE06": "One Zn lies on a 4-fold site of Al, with 4 N at 1.97 to 2.11 Å. One Mg lies on a 4-fold site of Al, with 4 N at 2.00 to 2.06 Å. Those two atoms are 3.10 Å apart.", "relaxation_energy_eV": {"HSE06": 0.68, "DD-r²SCAN": 0.84, "HISS": 0.97, "r²SCAN": 0.34}, "phonon_energy_meV": {"HSE06": 50, "DD-r²SCAN": 51, "HISS": 50, "r²SCAN": 50}, "Huang_Rhys_factor": {"HSE06": 11.0, "DD-r²SCAN": 14.0, "HISS": 17.0, "r²SCAN": 4.6}}], "electron_capture": {"reaction": "Mg_Al–Zn_Al(0) + e⁻ → Mg_Al–Zn_Al(-1)", "centre": "neutral", "energy_released_eV": {"HSE06": 5.0, "DD-r²SCAN": 5.59, "HISS": 5.69, "r²SCAN": 4.59}, "barrier_rests_on_an_extended_curve_in": "HSE06, DD-r²SCAN, HISS and r²SCAN", "barrier_on_the_curves_eV": {"HSE06": "over 2.5", "DD-r²SCAN": "over 2.5", "HISS": "over 2.5", "r²SCAN": "over 2.5"}, "Marcus's_barrier_eV": {"HSE06": "over 2.5", "DD-r²SCAN": "over 2.5", "HISS": "over 2.5", "r²SCAN": "over 2.5"}, "emitted_light_eV": {"HSE06": 4.32, "DD-r²SCAN": 4.76, "HISS": 4.72, "r²SCAN": 4.25}, "its_width_at_0_K_eV": {"HSE06": 0.52, "DD-r²SCAN": 0.55, "HISS": 0.58, "r²SCAN": 0.42}, "absorbed_light_that_frees_the_carrier_eV": {"HSE06": 5.46, "DD-r²SCAN": 6.2, "HISS": 6.42, "r²SCAN": 4.86}, "doubts_on_the_cross_section": "In HSE06 the capture releases over three times its relaxation energy, where one vibration gives far too little, and other routes usually take over.", "direct_multiphonon_cross_section_at_300_K_cm²": {"HSE06": "under 1e-24", "DD-r²SCAN": "under 1e-24", "HISS": "under 1e-24", "r²SCAN": "under 1e-24"}, "in_HSE06": {"coupling_eV_per_u½Å": 0.007, "coupling_taken_at": "Mg_Al–Zn_Al(0)", "Sommerfeld_factor_at_300_K": 1.0}}, "hole_capture": {"reaction": "Mg_Al–Zn_Al(-1) + h⁺ → Mg_Al–Zn_Al(0)", "centre": "attractive", "energy_released_eV": {"HSE06": 0.59, "DD-r²SCAN": 1.05, "HISS": 0.93, "r²SCAN": 0.32}, "barrier_rests_on_an_extended_curve_in": "HSE06, DD-r²SCAN, HISS and r²SCAN", "barrier_on_the_curves_eV": {"HSE06": 0.01, "HISS": 0.02, "r²SCAN": 0.0}, "Marcus's_barrier_eV": {"HSE06": 0.0, "DD-r²SCAN": 0.04, "HISS": 0.0, "r²SCAN": 0.0}, "emitted_light_eV": {"HSE06": 0.13, "DD-r²SCAN": 0.44, "HISS": 0.2}, "absorbed_light_that_frees_the_carrier_eV": {"HSE06": 1.27, "DD-r²SCAN": 1.89, "HISS": 1.9, "r²SCAN": 0.66}, "doubts_on_the_cross_section": "A value over 2.7e-14 cm² passes what s-wave scattering allows at 300 K, so it only shows that the capture is very fast.", "direct_multiphonon_cross_section_at_300_K_cm²": {"HSE06": 2.2e-13, "DD-r²SCAN": 3.6e-14, "HISS": 2.6e-13, "r²SCAN": 8.8e-14}, "its_range_among_the_hybrids_in_decades": 0.9, "in_HSE06": {"coupling_eV_per_u½Å": 0.05, "coupling_taken_at": "Mg_Al–Zn_Al(0)", "Sommerfeld_factor_at_300_K": 16.0, "coefficient_at_300_K_cm³_per_s": 2.1e-06, "cross_section_cm²": {"150 K": 4.5e-13, "450 K": 1.5e-13}, "its_activation_energy_near_300_K_eV": -0.03}}, "agreement_between_methods": {"the_level_lies": {"in the gap's lower half": "HSE06, DD-r²SCAN, HISS and r²SCAN"}, "the_lower_barrier_on_the_curves_is": {"the hole's": "HSE06, DD-r²SCAN, HISS and r²SCAN"}, "the_electron's_capture_is": {"inverted": "HSE06, DD-r²SCAN, HISS and r²SCAN"}, "the_hole's_capture_is": {"inverted": "HSE06, DD-r²SCAN, HISS and r²SCAN"}, "range_of_λ_among_the_hybrids_as_percent_of_its_mean": 39}, "atoms_in_HSE06": {"orbital_that_takes_the_carrier": "By Löwdin's projections at x = 0.5 and one k-point, which can make like atoms differ, it has 45% on N7 (mostly p), 8% on N2 (mostly p), 6% on N6 (mostly p), 6% on N8 (mostly p), 6% on N1 (mostly p) and 5% on Zn1 (mostly d), and 4% on the half of the atoms that is furthest from the defect.", "bonds_and_near_distances_that_change_most_Å_from_0_to_-1": ["N7–Zn1 2.136 → 1.971", "Al3–N7 1.931 → 1.872", "N6–Zn1 2.054 → 2.112", "Al1–N7 1.920 → 1.862", "N7–Al2 1.920 → 1.863", "N1–Zn1 1.933 → 1.989"], "columns": "atom | place at x = 0, in Å from the defect's middle | move to x = 1, in Å | moments at x = 0 and 1, in μB | Bader charges likewise", "nearest_atoms": ["Zn1 | -0.84 -0.49 -1.26 | 0.10 0.06 -0.02 | 0.15 0.07 | 1.13 1.11", "Mg1 | 0.84 0.49 1.26 | -0.02 -0.01 -0.03 | 0.02 0.02 | 1.68 1.68", "N1 | -0.74 -2.34 -1.80 | -0.02 -0.01 0.01 | 0.11 0.06 | -2.21 -2.27", "N2 | -2.40 0.53 -1.80 | -0.02 -0.02 0.01 | 0.13 0.06 | -2.19 -2.27", "N3 | 2.46 -0.52 0.67 | 0.00 0.00 -0.01 | 0.00 0.00 | -2.46 -2.47", "N4 | 0.78 2.40 0.67 | 0.00 0.00 -0.01 | 0.00 0.00 | -2.46 -2.47", "N5 | 0.77 0.45 3.31 | 0.00 0.00 -0.01 | 0.06 0.05 | -2.42 -2.43", "N6 | -0.89 -0.51 0.79 | -0.02 -0.01 0.03 | 0.57 0.56 | -1.79 -1.81", "N7 | 0.94 0.55 -1.82 | -0.03 -0.02 0.03 | 0.52 0.01 | -1.87 -2.30", "Al1 | 2.41 -0.50 -1.17 | -0.04 0.05 -0.03 | 0.02 0.00 | 2.48 2.48", "Al2 | 0.78 2.34 -1.17 | 0.02 -0.06 -0.03 | 0.02 0.00 | 2.48 2.48", "Al3 | 0.79 0.46 -3.75 | 0.01 0.01 0.08 | 0.02 0.00 | 2.48 2.48", "N8 | 3.90 0.46 -1.80 | 0.02 0.00 0.01 | 0.05 0.00 | -2.45 -2.49"]}, "curves_in_HSE06": {"columns": "x | Q in u½Å | the cell's energy in eV above its own minimum, of Mg_Al–Zn_Al(0) | of Mg_Al–Zn_Al(-1). Brackets mark a point that the curve leaves out, as one charge's electrons are changing their state there or before it, and a dash one that wasn't obtained.", "points": ["-2.88 | -3.79 | 2.588 | –", "-2.10 | -2.76 | 1.393 | –", "-1.37 | -1.80 | 0.599 | –", "-0.67 | -0.89 | 0.145 | (1.059)", "0.00 | 0.00 | 0.000 | 0.482", "0.25 | 0.33 | 0.019 | 0.277", "0.50 | 0.66 | 0.076 | 0.126", "0.75 | 0.99 | 0.164 | 0.032", "1.00 | 1.32 | (0.256) | 0.000", "1.52 | 2.01 | (0.459) | 0.152", "2.03 | 2.67 | (0.938) | 0.621", "2.52 | 3.31 | – | 1.425", "3.00 | 3.95 | – | 2.632"]}, "host_crystal": {"primitive_cell_Å": ["3.1071 0.0000 0.0000", "-1.5536 2.6908 0.0000", "0.0000 0.0000 4.9789"], "supercell_matrix": [[-4, 0, 0], [1, -2, 2], [2, 5, 0]], "nearest_image_Å": 12.4, "means_over_directions_in_r²SCAN": {"optical_permittivity": 4.24, "static_permittivity": 8.23, "mean_longitudinal_optical_phonon_meV": 113}, "masses_of_one_band_and_valley_in_HSE06": {"electron": {"density_of_states": 0.3, "harmonic_mean": 0.3}, "hole": {"density_of_states": 1.6, "harmonic_mean": 0.64}}}, "notes_on_the_results": {"notes_with_values_in_HSE06_unless_they_name_another_method": ["In HSE06 the carrier changes its orbital on the defect between the minima. The curves keep to one orbital, so barriers beyond that change are less sure."]}, "run_times": ["HSE06 relaxation and search for lower electronic states in our DFT code, 3 runs (160 atoms): 23 to 28 s each on one H100.", "HSE06 in our DFT code: both charges' relaxations, the points of both curves, and the searches for lower electronic states (160 atoms): 201 s on one H100.", "HSE06 relaxation of the perfect supercell, and band edges in the primitive cell, in our DFT code (160 atoms): 16 s on one H200.", "HSE06 electron–phonon couplings with the band edges in our DFT code (160 atoms): 120 s on one H100.", "DD-r²SCAN in our DFT code: both charges' relaxations, the points of both curves, and the searches for lower electronic states (160 atoms): 238 s on one H100.", "DD-r²SCAN relaxation of the perfect supercell, and band edges in the primitive cell, in our DFT code (160 atoms): 17 s on one H200.", "HISS in our DFT code: both charges' relaxations, the points of both curves, and the searches for lower electronic states (160 atoms): 208 s on one H100.", "HISS relaxation of the perfect supercell, and band edges in the primitive cell, in our DFT code (160 atoms): 34 s on one H200.", "r²SCAN in our DFT code: both charges' relaxations, the points of both curves, and the searches for lower electronic states (160 atoms): 555 s on 32 vCPUs (Intel Xeon 6975P-C).", "r²SCAN relaxation of the perfect supercell, and band edges in the primitive cell, in our DFT code (160 atoms): 12 s on one H200."]}